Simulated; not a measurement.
{"formula": "Ti3Nb", "space_group": "Amm2", "property": "electric field gradients and quadrupole couplings", "method": {"name": "r²SCAN", "program": "dft", "known_error": "In our tests on 74 crystals, none a known magnet or with a U, 83 quadrupole couplings lay typically 10% from the measured ones, but small ones can be far off, and in four salts with nearly degenerate d orbitals Fe's Mössbauer splittings were mostly 1.6 to 3 times too large."}, "notes": ["The gradients are for atoms at rest. Vzz is the tensor's principal value of largest size. A coupling is the size of eQVzz/h, for the isotope's tabulated quadrupole moment Q (Stone, IAEA, INDC(NDS)-0833, 2021). A site's number counts its element's sites in the structure's order.", "The gradients are those of the magnetic state, whose order, uneven filling of the orbitals or slight distortion can give a site a gradient or an asymmetry that the structure's symmetry forbids. Where it makes a site's atoms differ, the largest is given. An NQR line leaves out the hyperfine field of that order, which would split it."], "caution": "Some of these results are doubtful; see the notes after them.", "structure": {"cell": {"a": 8.927, "b": 3.269, "c": 4.806}, "sites": [["Ti", "2a", 0, 0, 0], ["Ti", "4c", 0.2474, 0, 0.4082], ["Nb", "2b", 0.5, 0, 0.9682]], "relaxed_in": "r²SCAN", "starting_structure": "a calculated one from the Alexandria database"}, "values": {"sites": {"Ti1": {"Vzz_1e21_V_per_m2": 2.58, "asymmetry": 0.41, "isotope": "49Ti", "quadrupole_coupling_size_MHz": 15.4, "highest_NQR_line_MHz": 3.25}, "Ti2": {"Vzz_1e21_V_per_m2": -1.08, "asymmetry": 0.8, "isotope": "49Ti", "quadrupole_coupling_size_MHz": 6.48, "highest_NQR_line_MHz": 1.29}, "Nb": {"Vzz_1e21_V_per_m2": 7.87, "asymmetry": 0.68, "Vzz_axis": "along a", "isotope": "93Nb", "quadrupole_coupling_size_MHz": 60.9, "highest_NQR_line_MHz": 9.77}}}, "ground_state": {"method": "r²SCAN", "program": "dft", "energy_above_hull_meV_per_atom": 67, "magnetic_order": "antiferromagnetic"}, "notes_on_the_results": {"notes": ["By Löwdin's projections, Nb's d orbitals hold 4.53 electrons, and dxy + dx²−y² − (dxz + dyz)/2 − dz² is −0.03, with z along the axis of Vzz. These counts move charge from anions to cations, so they compare only between sites with like neighbours, and to about 0.03 electron. A positive imbalance makes Vzz more positive, but uneven p orbitals, which aren't counted, often outweigh it.", "At Ti1 and Ti2, a coarser mesh of k-points may change the gradient by up to a quarter, or by 0.04 × 10²¹ V/m² where it is small.", "Where the asymmetry is near 1, Vzz's sign and axis say little.", "The remaining notes are on the crystal's structure and ground state.", "Learned potentials relaxed some other structures of this formula and put them higher, and DFT didn't calculate them, so one may still be lower.", "DFT often gives a metal weak moments that the real one lacks, so this one's may not be real."]}, "run_times": {"this_property": ["r²SCAN single point with electric field gradients, 2 runs (8 atoms, spin-polarised): 51 s (1,260 k-points) and 2.3 min (2,856 k-points) on 16 vCPUs.", "r²SCAN single point (8 atoms, 1,500 k-points, spin-polarised): 70 s on 16 vCPUs (AMD EPYC).", "Together these used 70 vCPU-minutes."]}}